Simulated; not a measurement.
{"formula": "La2Ni3RhGe4", "space_group": "P-4m2", "property": "orbital make-up of the electronic states", "method": {"name": "r²SCAN, with Löwdin's projections of the states", "program": "our DFT code", "known_error": "In our tests on 61 crystals, our DFT code and VASP agreed within 0.05 eV on a centre and 1 point on a share nine times in ten, but another choice of orbitals often changes a share by 10 to 60% of itself, and typically moves a centre by 0.1 eV, or by 0.3 for an early metal's d and 0.7 for a metal's p."}, "notes": ["Our DFT code projects the states on free atoms' orbitals, made orthogonal by Löwdin's method, and our own script averages over energy, so counts and shares are approximate.", "A shell's centre is the mean energy of the middle 80% of its filled states, over all its element's atoms, and its marks are the means around their 10% and 90% points. Its count includes its share of the bonds, so a formally empty shell has one too.", "Energies are from the Fermi level, and states are counted down to −12 eV, or −17 for La 5d, Ge 4s and Ge 4p. A shell may have gaps between its marks, so its centre is a mean and needn't be a level. Weight in a distant band can pull a mark far out, and the centre too.", "Densities of states are of both spins, and are converged to about 5%, except beside narrow peaks and in dips. Those at the Fermi level are averaged over about 0.1 eV, so beside a steep edge they take in its tail.", "The rest of the states lies in shells that aren't named, such as most elements' outer s, or in no orbital, as between the atoms. Most metals' empty p shells aren't projected on, so their neighbours' counts and shares take in part of that weight.", "The d shell of La is wide enough to take in part of the neighbours' states, so its weight in the filled states and at the Fermi level can be too high.", "The f shell of La is empty in the free atom, so its count is mixed in from other states, and its weight in the filled states and at the Fermi level depends much on the projection."], "caution": "The crystal's structure or ground state is in some doubt; see the notes after the results.", "values": {"filled_shells": {"La 5d": {"electrons_per_atom": 2.3, "centre_eV": -2.86, "lower_mark_eV": -8.4, "upper_mark_eV": -0.4}, "La 4f": {"electrons_per_atom": 0.2, "centre_eV": -1.94, "lower_mark_eV": -5.3, "upper_mark_eV": -0.3}, "Ni 3d": {"electrons_per_atom": 8.8, "centre_eV": -2.1, "lower_mark_eV": -3.4, "upper_mark_eV": -1.1}, "Rh 4d": {"electrons_per_atom": 8.3, "centre_eV": -2.84, "lower_mark_eV": -4.6, "upper_mark_eV": -1.2}, "Ge 4s": {"electrons_per_atom": 1.4, "centre_eV": -8.94, "lower_mark_eV": -10.6, "upper_mark_eV": -4.4}, "Ge 4p": {"electrons_per_atom": 2.9, "centre_eV": -3.27, "lower_mark_eV": -6.7, "upper_mark_eV": -0.7}}, "states_at_the_fermi_level_per_eV_per_atom": 0.53, "mean_states_per_eV_per_atom_in_ranges_from_the_fermi_level": {"−1.5 to 0 eV": 0.71, "−0.3 to 0 eV": 0.48, "0 to 0.3 eV": 0.56, "0 to 1.5 eV": 0.45}, "shares_at_the_fermi_level_percent": {"Ni 3d": 27, "Ge 4p": 26, "La 5d": 24, "Rh 4d": 13, "La 4f": 3, "Ge 4s": 3, "the rest": 5}, "states_at_the_fermi_level_per_eV_per_atom_of_its_element": {"La 5d": 0.63, "La 4f": 0.074, "Ni 3d": 0.48, "Rh 4d": 0.67, "Ge 4s": 0.036, "Ge 4p": 0.34}}, "structure": {"cell": {"a": 4.192, "c": 9.908}, "sites": [["La", "2g", 0, 0.5, 0.2564], ["Ni", "1a", 0, 0, 0], ["Ni", "2g", 0, 0.5, 0.6212], ["Rh", "1b", 0.5, 0.5, 0], ["Ge", "1c", 0.5, 0.5, 0.5], ["Ge", "1d", 0, 0, 0.5], ["Ge", "2g", 0, 0.5, 0.8677]], "relaxed_in": "r²SCAN", "starting_structure": "a calculated one from the Alexandria database"}, "ground_state": {"method": "r²SCAN", "program": "our DFT code", "energy_above_hull_meV_per_atom": 18, "magnetic_order": "ferromagnetic", "kind_of_order_is_decided_in_this_method": false}, "notes_on_the_results": {"notes": ["Within 1.5 eV of the Fermi level the density of states, per eV and atom and averaged over about 0.1 eV, is highest (1.14) at the lower end of that range. Within 1.5 eV of the Fermi level it is lowest (0.25) at the upper end of that range.", "The remaining notes are on the crystal's structure and ground state.", "The magnetic order is undecided, since the lowest states are too close to rank with confidence. DFT often gives a metal weak moments that the real one lacks, so this one's may not be real."]}, "run_times": {"this_property": ["Our DFT code, r²SCAN single point with density of states (10 atoms, 324 k-points, 1,792-point k-mesh for the density of states, spin-polarised): 90 s on 16 vCPUs (AMD EPYC)."]}}